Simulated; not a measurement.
{"formula": "Ba4PdTeI2", "space_group": "P2/m", "property": "relaxed structure and formation energy", "method": {"name": "r²SCAN+rVV10", "program": "dft", "known_error": "On compounds with a large volume per atom in our tests, it missed measured formation enthalpies by 0.06 eV per atom and volumes by 1.7% on average. Its competing phases and elements may have used any of our builds. Put on one zero, their energies agreed within 0.13 meV per atom in nine of ten, but about one magnetic run in fifty ended in another state."}, "notes": ["A learned potential took the relaxation's first steps, and DFT finished it. No distortion of lower symmetry was looked for, except any that an order of spins or orbitals brings, so the crystal may be unstable against one.", "The values with spin–orbit coupling rest on a further run, with no atom moved and the spins started along c. All the others leave it out.", "The hull is built from a list of measured and predicted phases of these elements, in the same method. Most of those were relaxed by a learned potential and then loosely by DFT, which in a few left the potential's cell as it was.", "In our tests the cohesive energies of 22 transition metals missed by 0.4 eV per atom on average, and a compound carries its elements' errors in proportion.", "The states at the Fermi level are averaged over about 0.1 eV.", "A label such as Ba1 counts that element's sites, in the structure's order.", "Our list of phases has no other structure of this formula, so none was compared."], "caution": "Some of these results are doubtful; see the notes after them.", "values": {"formation_energy_eV_per_atom": -1.459, "energy_above_hull_meV_per_atom": 38, "cohesive_energy_eV_per_atom": 3.8, "band_gap_eV": 0.0, "states_at_fermi_level_per_eV_per_atom": 0.51, "unenhanced_sommerfeld_coefficient_mJ_per_K2_per_mol_of_atoms": 1.21, "density_g_per_cm3": 5.15, "volume_Å3_per_atom": 41.82, "magnetic_order": "ferromagnetic", "kind_of_order_is_decided_in_this_method": false, "net_moment_μB_per_formula_unit": 1.57, "formation_energy_with_spin_orbit_eV_per_atom": -1.45, "band_gap_with_spin_orbit_eV": 0.0, "states_at_fermi_level_with_spin_orbit_per_eV_per_atom": 0.52, "dimensions_of_bonding": 3, "is_polar": false, "nearest_neighbours_Å": {"Ba–Pd": 3.19, "Ba–Te": 3.41, "Ba–I": 3.55}, "neighbours": {"Ba1": "1 Pd at 3.23 Å, 2 Te at 3.41 Å and 3 I (2 at 3.55 and 1 at 3.74 Å)", "Ba2": "2 Pd at 3.19 Å, 1 Te at 3.45 Å and 3 I (1 at 3.56 and 2 at 3.77 Å)", "Pd": "6 Ba (4 at 3.19 and 2 at 3.23 Å) [octahedron, angles 85 to 95°]", "Te": "6 Ba (4 at 3.41 and 2 at 3.45 Å)", "I1": "6 Ba (4 at 3.55 and 2 at 3.56 Å)", "I2": "6 Ba (2 at 3.74 and 4 at 3.77 Å)"}, "lowest_mixture_of_other_formulas": [{"formula": "Ba2PdI", "space_group": "R-3m", "share_of_atoms": 0.5, "formation_energy_eV_per_atom": -1.119, "structure_is_from": "OQMD"}, {"formula": "Ba2TeI", "space_group": "R-3m", "share_of_atoms": 0.5, "formation_energy_eV_per_atom": -1.876, "structure_is_from": "Alexandria"}], "energy_above_that_mixture_meV_per_atom": 38}, "structure": {"cell": {"a": 8.557, "b": 4.707, "c": 8.711, "beta": 107.54}, "sites": [["Ba", "2m", 0.2413, 0, 0.7773], ["Ba", "2n", 0.215, 0.5, 0.2079], ["Pd", "1a", 0, 0, 0], ["Te", "1e", 0.5, 0.5, 0], ["I", "1f", 0, 0.5, 0.5], ["I", "1g", 0.5, 0, 0.5]], "relaxed_in": "r²SCAN+rVV10", "before_relaxation": {"source": "a calculated one from the Alexandria database", "space_group": "P2/m", "cell": {"a": 8.683, "b": 4.768, "c": 8.894, "beta": 106.67}, "sites": [["Ba", "2m", 0.2375, 0, 0.7889], ["Ba", "2n", 0.2205, 0.5, 0.2101], ["Pd", "1a", 0, 0, 0], ["Te", "1e", 0.5, 0.5, 0], ["I", "1f", 0, 0.5, 0.5], ["I", "1g", 0.5, 0, 0.5]]}}, "notes_on_the_results": {"notes": ["Through its 2 Te and 3 I, Ba1 shares edges with 8 Ba, and corners with 9 Ba (Ba–Te/I–Ba 80 to 180°). Through its 1 Te and 3 I, Ba2 shares edges with 5 Ba, and corners with 10 Ba (Ba–Te/I–Ba 77 to 180°). That count leaves out Pd.", "The formation energy is relative to bcc Ba, fcc Pd (ferromagnetic in r²SCAN+rVV10, unlike the real metal; the moments lower that metal by about 10 meV per Pd atom), trigonal Te and solid I₂.", "The magnetic order is undecided, since a rougher run with opposed spins, which are slight within the atomic spheres, ended near or below parallel spins and wasn't followed up. DFT often gives a metal weak moments that the real one lacks, so this one's may not be real."]}, "run_times": {"relaxation_and_ground_state": ["The learned potential PET-MAD, first guess at the structure, which DFT may not use (8 atoms): 10 s on 4 vCPUs (AMD EPYC).", "r²SCAN+rVV10 single point, 2 runs (8 atoms): 24 s (32 k-points, spin-polarised) and 27 s (96 k-points, light settings) on 4 vCPUs (Intel Xeon).", "r²SCAN+rVV10 single point, 8 runs (spin-polarised, light settings): from 5 s (8 atoms, 96 k-points) to 65 s (16 atoms, 48 k-points) on 16 vCPUs, summing to 2.6 min.", "r²SCAN+rVV10 relaxation, 4 runs (8 atoms): from 28 s (120 k-points, 8 steps) to 66 s (294 k-points, spin-polarised, 5 steps) on 16 vCPUs, summing to 2.9 min.", "r²SCAN+rVV10 single point with band energies, 2 runs (8 atoms, 294 k-points, spin-polarised): 43 s (bands at 75 k-points) and 62 s (bands at 216 k-points) on 16 vCPUs (Intel Xeon).", "r²SCAN+rVV10 single point with density of states (8 atoms, 54 k-points, 432-point k-mesh for the density of states, spin-polarised): 18 s on 16 vCPUs (Intel Xeon).", "r²SCAN+rVV10+SOC single point with density of states (8 atoms, 54 k-points, 432-point k-mesh for the density of states): 36 s on 16 vCPUs (AMD EPYC).", "Together these used 2.2 vCPU-hours."]}}